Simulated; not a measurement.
{"formula": "Sr2PbS3", "space_group": "Immm", "property": "relaxed structure and formation energy", "method": {"name": "r²SCAN+rVV10", "program": "dft"}, "notes": ["A learned potential took the relaxation's first steps, and DFT finished it. No distortion of lower symmetry was looked for, except any that an order of spins or orbitals brings, so the crystal may be unstable against one.", "The values with spin–orbit coupling rest on a further run, with no atom moved. All the others leave it out. In our tests on four compounds of Pb, formation energies lay 0.12 eV per atom below measured enthalpies on average without the coupling, and 0.03 below with it.", "The hull is built from a list of measured and predicted phases of these elements, in the same method. Most of those were relaxed by a learned potential and then loosely by DFT, which in a few left the potential's cell as it was.", "Without spin–orbit coupling, which lowers free atoms of Tl, Pb, Bi and Po, the cohesive energy is too high.", "A label such as S1 counts that element's sites, in the structure's order.", "The formation energy is relative to fcc Sr (ferromagnetic in r²SCAN+rVV10, unlike the real metal; the moments lower that metal by about 8 meV per Sr atom), fcc Pb and orthorhombic S₈.", "Our list of phases has no other structure of this formula, so none was compared.", "The gap in r²SCAN+rVV10 is typically 20 to 30% too narrow, by our tests.", "With spin–orbit coupling a gap in r²SCAN+rVV10 is usually too narrow, so it needn't be nearer the real one than the gap without."], "structure": {"cell": {"a": 4.239, "b": 5.985, "c": 12.743}, "sites": [["Sr", "4i", 0, 0, 0.3345], ["Pb", "2a", 0, 0, 0], ["S", "2d", 0.5, 0, 0.5], ["S", "4j", 0.5, 0, 0.168]], "relaxed_in": "r²SCAN+rVV10", "before_relaxation": {"source": "a calculated one from the Open Quantum Materials Database", "space_group": "Immm", "cell": {"a": 4.269, "b": 6.022, "c": 12.829}, "sites": [["Sr", "4i", 0, 0, 0.3345], ["Pb", "2a", 0, 0, 0], ["S", "2d", 0.5, 0, 0.5], ["S", "4j", 0.5, 0, 0.1684]]}}, "values": {"formation_energy_eV_per_atom": -1.883, "energy_above_hull_meV_per_atom": 9, "cohesive_energy_eV_per_atom": 4.59, "band_gap_eV": 2.54, "gap_is_direct": false, "least_direct_gap_eV": 2.61, "density_g_per_cm3": 4.92, "volume_Å3_per_atom": 26.94, "magnetic_order": "none", "formation_energy_with_spin_orbit_eV_per_atom": -1.84, "band_gap_with_spin_orbit_eV": 2.0, "least_direct_gap_with_spin_orbit_eV": 2.0, "dimensions_of_bonding": 3, "is_polar": false, "nearest_neighbours_Å": {"Pb–S": 2.99, "Sr–S": 2.99}, "neighbours": {"Sr": "6 S (4 at 2.99 and 2 at 3.00 Å) [SrS₆ octahedron]", "Pb": "6 S (2 at 2.99 and 4 at 3.01 Å) [PbS₆ octahedron]", "S1": "4 Sr at 2.99 Å and 2 Pb at 2.99 Å", "S2": "4 Sr (2 at 2.99 and 2 at 3.00 Å) and 2 Pb at 3.01 Å"}, "lowest_mixture_of_other_formulas": [{"formula": "Sr3PbS4", "space_group": "Pm-3m", "share_of_atoms": 0.667, "formation_energy_eV_per_atom": -2.042, "structure_is_from": "our own calculations"}, {"formula": "SrPbS2", "space_group": "P4/mmm", "share_of_atoms": 0.333, "formation_energy_eV_per_atom": -1.591, "structure_is_from": "OQMD"}], "energy_above_that_mixture_meV_per_atom": 9}, "notes_on_the_results": {"notes": ["Through its 6 S, Sr shares edges with 7 Sr and 5 Pb, and corners with 4 Sr (Sr–S–Sr 179 to 180°) and 2 Pb. Through its 6 S, Pb shares edges with 10 Sr and 2 Pb, and corners with 4 Sr and 2 Pb (Pb–S–Pb 180°).", "The relaxed crystal is itself among the listed phases, one from OQMD.", "No moments survive from a start with parallel spins.", "The band gap is indirect, from the zone-boundary point k = (0, 0.5, 0.5) to the zone-boundary point k = (0.5, 0.5, 0). The least direct gap lies at the zone-boundary point k = (0, 0.5, 0.5). Here k is in the reciprocal axes of the conventional cell."], "on_the_method": {"known_error": "On compounds with a large volume per atom in our tests, it missed measured formation enthalpies by 0.06 eV per atom and volumes by 1.7% on average. Its competing phases and elements may have used any of our builds. Put on one zero, their energies agreed within 0.13 meV per atom in nine of ten, but about one magnetic run in fifty ended in another state."}}, "run_times": {"relaxation_and_ground_state": ["The learned potential PET-MAD, first guess at the structure, which DFT may not use (6 atoms): 14 s on 4 vCPUs (AMD EPYC).", "r²SCAN+rVV10 single point, 2 runs (6 atoms): 9 s (48 k-points) and 16 s (72 k-points, spin-polarised) on 4 vCPUs (Intel Xeon).", "r²SCAN+rVV10 relaxation (6 atoms, 72 k-points, 6 steps): 7 s on 4 vCPUs (AMD EPYC).", "r²SCAN+rVV10 relaxation (6 atoms, 240 k-points, 4 steps): 5 s on 16 vCPUs (Intel Xeon).", "r²SCAN+rVV10 single point with band energies, 2 runs (6 atoms, 72 k-points): 7 s (bands at 29 k-points) and 12 s (bands at 80 k-points) on 4 vCPUs (Intel Xeon).", "r²SCAN+rVV10+SOC single point with band energies (6 atoms, 48 k-points, bands at 9 k-points): 9 s on 4 vCPUs (AMD EPYC).", "r²SCAN+rVV10+SOC single point with band energies (6 atoms, 48 k-points, with a search for the band edges over many further k-points): 12 s on 16 vCPUs (Intel Xeon).", "Together these used 9.5 vCPU-minutes."]}}